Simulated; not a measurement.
{"formula": "C2H9N5O7", "space_group": "P-1", "property": "orbital make-up of the electronic states", "method": {"name": "r²SCAN+rVV10, with Löwdin's projections of the states", "program": "our DFT code", "known_error": "In our tests on 61 crystals, our DFT code and VASP agreed within 0.05 eV on a centre and 1 point on a share nine times in ten, but another choice of orbitals often changes a share by 10 to 60% of itself, and typically moves a centre by 0.1 eV, or by 0.3 for an early metal's d and 0.7 for a metal's p."}, "notes": ["Our DFT code projects the states on free atoms' orbitals, made orthogonal by Löwdin's method, and our own script averages over energy, so counts and shares are approximate.", "A shell's centre is the mean energy of the middle 80% of its filled states, over all its element's atoms, and its marks are the means around their 10% and 90% points. Its count includes its share of the bonds, so a formally empty shell has one too.", "Energies are from the valence-band top, and states are counted down to −12 eV. A shell may have gaps between its marks, so its centre is a mean and needn't be a level. Weight in a distant band can pull a mark far out, and the centre too.", "The shares of the highest filled and the lowest empty state are means over any states that are degenerate with them. Those within 0.3 eV can differ, since a flatter band nearby can outweigh that state.", "The rest of the states lies in shells that aren't named, such as most elements' outer s, or in no orbital, as between the atoms.", "The remaining notes are on the crystal's structure and ground state.", "In a crystal of molecules, the gap in r²SCAN+rVV10 was typically 35 to 45% narrower than by G₀W₀ in our tests."], "caution": "Some of these results are doubtful; see the notes after them.", "values": {"filled_shells": {"C 2p": {"electrons_per_atom": 2.5, "centre_eV": -5.69, "lower_mark_eV": -10.9, "upper_mark_eV": -1.1}, "H 1s": {"electrons_per_atom": 0.5, "centre_eV": -7.54, "lower_mark_eV": -9.7, "upper_mark_eV": -2.5}, "O 2p": {"electrons_per_atom": 4.5, "centre_eV": -3.75, "lower_mark_eV": -8.6, "upper_mark_eV": -0.9}, "N 2p": {"electrons_per_atom": 2.8, "centre_eV": -7.44, "lower_mark_eV": -9.3, "upper_mark_eV": -2.5}}, "shares_within_0.3_eV_of_the_valence_band_top_percent": {"O 2p": 60, "C 2p": 19, "N 2p": 18, "H 1s": 1, "the rest": 2}, "shares_within_0.3_eV_of_the_conduction_band_bottom_percent": {"O 2p": 57, "N 2p": 39, "H 1s": 1, "the rest": 3}, "shares_of_the_highest_filled_state_percent": {"O 2p": 65, "C 2p": 17, "N 2p": 16, "H 1s": 1, "the rest": 2}, "shares_of_the_lowest_empty_state_percent": {"O 2p": 58, "N 2p": 39, "the rest": 3}}, "structure": {"cell": {"a": 3.586, "b": 8.983, "c": 12.519, "alpha": 109.01, "beta": 96.31, "gamma": 96.78}, "sites": [["C", "2i", 0.0566, 0.313, 0.1879], ["C", "2i", 0.1114, 0.2852, 0.0715], ["H", "2i", 0.0275, 0.8302, 0.989], ["H", "2i", 0.1499, 0.7936, 0.4861], ["H", "2i", 0.1494, 0.3146, 0.4611], ["H", "2i", 0.1833, 0.7726, 0.1857], ["H", "2i", 0.2097, 0.0299, 0.4166], ["H", "2i", 0.2391, 0.3302, 0.5994], ["H", "2i", 0.3166, 0.9662, 0.2132], ["H", "2i", 0.4431, 0.4247, 0.9091], ["H", "2i", 0.4274, 0.1227, 0.7152], ["O", "2i", 0.0488, 0.9067, 0.3306], ["O", "2i", 0.1826, 0.4699, 0.3799], ["O", "2i", 0.3006, 0.3286, 0.9194], ["O", "2i", 0.2713, 0.9395, 0.8729], ["O", "2i", 0.2972, 0.7883, 0.7001], ["O", "2i", 0.3589, 0.133, 0.4952], ["O", "2i", 0.4209, 0.5561, 0.2551], ["N", "2i", 0.1335, 0.2537, 0.5177], ["N", "2i", 0.1773, 0.8091, 0.7922], ["N", "2i", 0.2194, 0.45, 0.2786], ["N", "2i", 0.3026, 0.3859, 0.0371], ["N", "2i", 0.2939, 0.8789, 0.2494]], "relaxed_in": "r²SCAN+rVV10", "starting_structure": "a measured one from the Crystallography Open Database"}, "ground_state": {"method": "r²SCAN+rVV10", "program": "our DFT code", "energy_above_hull_meV_per_atom": 591, "magnetic_order": "none"}, "notes_on_the_results": {"notes": ["What a shell has below the lowest energy that is counted, as in the 2s bands of N, O and F, is left out, so its count can be short. That limit may run through a band here, so the marks and centres of C 2p may depend on it.", "The remaining notes are on the crystal's structure and ground state.", "Its volume ends 5% smaller than in the measured structure from which it began. The calculation leaves out thermal and zero-point expansion."]}, "run_times": {"this_property": ["Our DFT code, r²SCAN+rVV10 single point with density of states (46 atoms, 63 k-points, 560-point k-mesh for the density of states): 1.9 min on 16 vCPUs (AMD EPYC)."]}}